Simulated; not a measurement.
{"formula": "RuAsTe", "space_group": "P2_1/c", "property": "band gap under pressure", "method": {"name": "r²SCAN, from cells of slightly less and more volume with the shape and atoms relaxed, at 0 K", "program": "dft", "known_error": "In our tests of r²SCAN on nine mostly stiff crystals without moments, the gap's dE/d ln V was on average 1.0 eV from the measured one and its dE/dP 7 meV per GPa, though a soft crystal's error per GPa can be many times that."}, "notes": ["The slopes leave out spin–orbit coupling, which can change them.", "The remaining notes are on the crystal's structure and ground state.", "A crystal with this formula and space group has been made, but this one began from another, predicted structure, and needn't have the same arrangement of atoms."], "caution": "Some of these results are doubtful; see the notes after them.", "structure": {"cell": {"a": 6.357, "b": 6.332, "c": 6.471, "beta": 113.44}, "sites": [["Ru", "4e", 0.2361, 0.0077, 0.2115], ["As", "4e", 0.3585, 0.1365, 0.6153], ["Te", "4e", 0.1629, 0.6283, 0.3144]], "relaxed_in": "r²SCAN", "starting_structure": "a guess, made by putting other elements into a known structure and scaling its cell"}, "values": {"gap_slope_with_pressure_meV_per_GPa": 7.0, "gap_slope_with_log_volume_eV": -0.9, "least_direct_gap_slope_with_log_volume_eV": -0.8, "hydrostatic_bulk_modulus_GPa": 130}, "ground_state": {"method": "r²SCAN", "program": "dft", "energy_above_hull_meV_per_atom": 136, "band_gap_eV": 0.31, "band_gap_with_spin_orbit_eV": 0.32, "magnetic_order": "none"}, "notes_on_the_results": {"notes": ["With 1% less and more volume (steps of 0.01 in ln V), and the shape and atoms relaxed, the pressure changes by +1.33 and −1.26 GPa, which is a bulk modulus of 130 GPa. Each 1% of volume changes a by 0.35%, b by 0.29% and c by 0.31%, and the angles too.", "The r²SCAN gap changes by +9 meV when squeezed and by −9 meV when stretched, so dE/d ln V is −0.90 eV and dE/dP is 7.0 meV per GPa.", "The least direct gap changes by +8 meV when squeezed and by −8 meV when stretched, so its dE/d ln V is −0.80 eV and its dE/dP is 6.2 meV per GPa.", "A slope of under 1 eV in the volume is within the method's error, so even its sign is unsure.", "The remaining notes are on the crystal's structure and ground state.", "The crystal lies 136 meV per atom above another structure of this formula, one from the Materials Project in space group P2_1/c too but with its atoms arranged differently.", "In r²SCAN, a gap as narrow as this crystal's is often half the real one, or less."]}, "run_times": {"this_property": ["r²SCAN relaxation in a fixed cell, 7 runs (12 atoms, 180 k-points): from 10 s (1 step) to 33 s (6 steps) on 16 vCPUs (AMD EPYC), summing to 2.7 min.", "r²SCAN single point with band energies, 3 runs (12 atoms, 96 k-points, bands at 59 k-points): 10 to 13 s each on 16 vCPUs (AMD EPYC), summing to 34 s.", "Together these used 52 vCPU-minutes."]}}